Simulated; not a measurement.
{"formula": "PdP2S6", "space_group": "C2", "property": "band gap", "method": {"name": "HSE06, without phonons or spin–orbit coupling, but for the values that name the coupling", "program": "dft", "known_error": "In our tests on nine compounds of Pd, Pt or Ir without moments, none an oxide, fluoride or chloride, HSE06 missed the measured gap by 0.3 eV on average, either way."}, "notes": ["HSE06's band edges were sought on its k-mesh, at points where the ground state's bands lie at or near their edges, and where its own levels pointed to a narrower gap. So a place that symmetry doesn't fix is usually taken from those bands, and is only rough.", "Coordinates of k are in the reciprocal axes of the conventional cell."], "values": {"band_gap_eV": 1.28, "gap_type": "indirect", "valence_top_at": "near k = (0.31, 1, 0.15)", "conduction_bottom_at": "near k = (0.33, 0.01, −0.24)", "least_direct_gap_eV": 1.51, "least_direct_gap_at": "near k = (0.27, 1, 0.29)", "band_gap_with_spin_orbit_eV": 1.27}, "structure": {"cell": {"a": 5.796, "b": 10.041, "c": 6.71, "beta": 106.09}, "sites": [["Pd", "2a", 0, 0, 0], ["P", "4c", 0.0541, 0.6668, 0.1678], ["S", "4c", 0.2357, 0.8402, 0.2465], ["S", "4c", 0.2389, 0.1591, 0.244], ["S", "4c", 0.2406, 0.0012, 0.7556]], "relaxed_in": "r²SCAN+rVV10", "starting_structure": "a calculated one from the Alexandria database"}, "ground_state": {"method": "r²SCAN+rVV10", "program": "dft", "energy_above_hull_meV_per_atom": 48, "band_gap_eV": 0.71, "magnetic_order": "none"}, "notes_on_the_results": {"notes": ["The gap with spin–orbit coupling is HSE06's, less the 0.01 eV that the coupling takes from the gap in r²SCAN on this structure."]}, "run_times": {"this_property": ["HSE06 single point with band energies (9 atoms, 100 k-points, bands at 10 k-points): 34 s on 16 vCPUs (AMD EPYC).", "r²SCAN single point, 2 runs (9 atoms): 7 s (48 k-points) and 18 s (245 k-points) on 4 vCPUs (AMD EPYC).", "r²SCAN single point with band energies (9 atoms, 108 k-points, bands at 217 k-points): 12 s on 16 vCPUs (AMD EPYC).", "r²SCAN single point with band energies, 2 runs (9 atoms, 108 k-points): 14 s (bands at 34 k-points) and 20 s (bands at 47 k-points) on 4 vCPUs (AMD EPYC).", "r²SCAN+SOC single point with band energies (9 atoms, 100 k-points, with a search for the band edges over many further k-points): 25 s on 16 vCPUs (AMD EPYC).", "Together these used 23 vCPU-minutes.", "Of these, the runs added for a study of the band edges with spin–orbit coupling (methods run: r²SCAN, r²SCAN+SOC) used 14 vCPU-minutes.", "A calculation may also rest on runs that weren't added for it."]}}